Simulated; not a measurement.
{"material": "amorphous SiO₂/largely crystalline HfO₂ with an oxide layer of 50% Dy and 50% Pa", "family": "dipole layers between amorphous silica and largely crystalline hafnia", "design": {"dopant": "Dy", "codopant": "Pa", "share": 50}, "added_cations_1e14_per_cm2": {"Dy": 3.63, "Pa": 3.63}, "method": "Learned potentials made this structure. NEP89 quenched the two films, and PET-MAD relaxed them, and then, with every mass set to 25 u, melted the middle of the stack at 5000 K, held it at 3200 K for 4.5 ps, cooled it to 1400 K in 9 ps and then to 100 K, and relaxed it. r²SCAN in our DFT code at 500 eV (PAW, Γ point, dipole correction) then relaxed it for up to 12 steps, towards 0.12 eV/Å. Atoms tagged 0 stayed where the potentials put them, and those tagged 2 moved as one body. The undoped stacks' and crystalline oxides' values were calculated beforehand in our DFT code, with the same PAW files. A threshold shift is the vacuum step of a blank, which is the same stack with a layer of HfO₂, less this stack's. The learned potential is poor for open 4f shells, so it melted Y in place of Dy, and only the DFT relaxation tells the two apart. There Dy is trivalent, with its 4f electrons held in the core, so their levels are left out of the gap.", "check_against_measurements": "This method missed its check: for six elements, differences between mean shifts were 0.32 V off, where 0.25 was allowed and predicting no change gives 0.44. That supports a large change's direction, and not its size. The other quantities are unchecked. Measured with Dy alone, in other stacks: about −0.25 V from a 1 nm cap, of which an unknown share reached the interface (Van Elshocht et al., Journal of Vacuum Science and Technology B 27, 209, 2009). No measured shift was compared for Pa.", "limits": "There is no silicon channel, gate metal or fixed charge, and the layer was put at the interface by hand. The potentials have no explicit long-range electrostatics. PET-MAD's energies favour large dipoles more than r²SCAN's do, so it probably exaggerates differences between layers. The slab's free faces can set its gap. The melt's height is fixed by an assumed volume for each oxide, which the added thickness mostly repeats.", "note": "This is one small glass. Its step scatters from glass to glass by 0.6 to 1.2 V, depending on the layer, so only the mean of many is a prediction. A state's shares are as our DFT code divides it among the atoms, and another division would give other shares.", "caution": "Some of these results are doubtful; see the notes after them.", "zero_of_the_shifts": "The blank only adds HfO₂ to HfO₂, which should shift nothing, yet its vacuum step lies 0.26 ± 0.05 V from that of the stack with no layer, for an unknown cause. So the zero of these shifts is unsure by about that much, and those from the blank were mostly more negative than the measured ones. This layer's mean shift is negative from the blank and positive from the stack with no layer, so the calculation doesn't show which way it moves a threshold.", "threshold_shift_of_all_cells_V": {"mean": -0.192, "standard_error": 0.068, "cells": 128, "mean_from_the_stack_with_no_layer": 0.073}, "r2SCAN": {"vacuum_step_hafnia_less_silica_eV": -1.245, "slab_gap_eV": 3.004, "highest_filled_state_shares": {"O": 0.94, "Si": 0.04, "Hf": 0.0, "Pa": 0.0, "Dy": 0.02}, "lowest_empty_state_shares": {"O": 0.1, "Si": 0.0, "Hf": 0.0, "Pa": 0.89, "Dy": 0.0}, "threshold_shift_V": -0.173, "largest_force_left_eV_per_angstrom": 0.094, "dopants": {"Dy": {"effective_coordination_number": 5.71, "oxygen_bond_angstrom": 2.253, "share_of_its_oxygens_on_Si": 0.48, "share_of_its_oxygens_on_Hf": 0.48}, "Pa": {"effective_coordination_number": 5.82, "oxygen_bond_angstrom": 2.199, "share_of_its_oxygens_on_Si": 0.27, "share_of_its_oxygens_on_Hf": 0.73}}, "Si_O_Si_bridges": 38, "oxygens_on_one_Si": 19, "O_O_bonds": 0}, "structure_from_the_learned_potentials": {"cell_angstrom": [10.5, 10.5, 30.0], "elements": "O O O O O O Si O O O O O Si Si O O Si O O Si O O Si Si O O O Si O Si Si O O O O O Si O O O Si O O Si Si Si O Si Si Si Si Si O O Si Si O O O O O Si O O Si O O O O O O O Hf O Hf Hf O Hf Hf Hf O Hf O O O O O O O Hf Hf O Hf Hf O O O O Hf O O O Hf O O O O Hf O O O O O Hf O O O Hf Hf Hf O Hf O O O Hf Hf O O O O O O O O O O Hf Hf O O O Hf O O Pa O O O O O Pa Dy O O Pa O O O O O Dy Pa O Dy O O Dy", "tags": "110111010000111101000011111101010110011010100010111110011111100110000001211121212222122121212111212211212112111221112111122221221122122221211122111111111111111111111111", "positions_angstrom": [[6.749, 4.015, 11.096], [1.096, 1.424, 12.061], [5.738, 10.232, 6.504], [7.018, 9.465, 18.822], [5.682, 8.32, 15.712], [2.683, 0.371, 13.783], [6.43, 6.566, 7.732], [3.499, 3.539, 15.221], [1.25, 0.537, 7.617], [0.655, 1.933, 5.497], [3.642, 8.702, 6.942], [6.142, 5.999, 9.254], [4.766, 5.908, 13.074], [5.094, 6.812, 10.248], [10.058, 1.346, 9.312], [3.34, 9.419, 15.624], [0.728, 7.141, 8.133], [3.441, 0.49, 11.144], [9.621, 7.134, 5.587], [8.644, 1.46, 8.472], [10.139, 5.967, 7.891], [3.02, 0.403, 5.824], [6.984, 3.292, 17.239], [7.612, 1.462, 13.202], [7.874, 8.662, 12.5], [6.715, 1.519, 11.858], [6.131, 6.829, 13.198], [4.322, 3.066, 13.923], [0.461, 9.756, 5.392], [6.331, 8.323, 12.432], [0.999, 1.764, 8.654], [4.374, 6.004, 11.474], [2.16, 6.698, 7.481], [1.001, 7.487, 9.703], [7.103, 4.209, 18.612], [4.944, 6.432, 7.018], [1.363, 0.512, 6.001], [7.655, 2.326, 9.41], [7.377, 0.293, 14.3], [7.773, 0.113, 8.245], [3.762, 1.256, 9.726], [8.379, 9.39, 6.075], [9.146, 1.09, 12.664], [7.14, 9.61, 7.132], [4.124, 10.233, 6.882], [3.674, 7.267, 7.653], [7.829, 2.931, 13.877], [10.28, 2.947, 6.482], [0.023, 7.544, 10.967], [8.293, 4.152, 14.828], [2.663, 1.21, 12.394], [6.516, 2.543, 10.567], [8.219, 5.518, 14.004], [0.056, 8.493, 7.538], [9.87, 8.713, 6.085], [2.127, 10.455, 15.262], [2.337, 2.039, 9.497], [0.338, 8.508, 12.132], [8.285, 2.329, 16.974], [1.668, 7.002, 16.737], [10.055, 3.599, 12.399], [9.252, 5.818, 6.534], [8.962, 2.128, 7.02], [5.891, 8.052, 10.889], [10.424, 2.15, 12.922], [9.746, 4.379, 5.891], [3.961, 7.389, 9.248], [6.796, 8.162, 7.796], [7.65, 5.815, 6.94], [4.055, 0.388, 8.375], [0.745, 3.134, 7.797], [5.038, 2.226, 9.938], [5.224, 6.626, 23.078], [7.099, 1.536, 19.085], [3.474, 2.798, 17.021], [8.738, 5.679, 19.165], [5.223, 2.742, 24.552], [6.995, 8.226, 20.483], [3.473, 4.038, 24.182], [8.703, 0.228, 19.058], [1.724, 2.742, 24.554], [6.975, 9.289, 24.179], [10.474, 0.259, 22.793], [6.973, 2.788, 22.597], [6.922, 6.726, 19.152], [5.226, 7.994, 24.549], [5.223, 10.434, 24.604], [5.28, 4.158, 20.562], [3.472, 2.787, 22.597], [1.767, 0.254, 19.404], [3.474, 9.288, 24.179], [1.706, 1.612, 20.946], [6.971, 4.038, 24.182], [10.404, 3.001, 20.42], [5.221, 9.35, 20.641], [1.773, 9.43, 20.896], [3.474, 0.26, 22.79], [3.738, 6.496, 14.18], [8.722, 6.624, 23.08], [10.477, 8.038, 22.593], [5.166, 1.645, 20.898], [8.806, 1.617, 20.907], [10.474, 9.286, 24.18], [1.684, 4.072, 20.427], [3.475, 5.51, 22.792], [0.396, 9.355, 18.789], [8.839, 9.364, 20.528], [1.723, 6.624, 23.077], [0.048, 1.499, 18.85], [8.668, 4.176, 20.699], [5.156, 1.739, 14.334], [8.724, 7.993, 24.55], [8.723, 10.435, 24.608], [7.005, 2.979, 20.52], [0.724, 9.655, 15.252], [9.078, 10.023, 17.206], [10.475, 2.786, 22.6], [5.446, 10.297, 14.872], [0.098, 8.161, 20.528], [3.468, 3.051, 20.46], [5.489, 2.735, 17.249], [5.225, 1.375, 23.079], [3.475, 8.037, 22.595], [1.723, 5.184, 24.605], [5.223, 5.184, 24.606], [5.188, 5.646, 19.105], [1.724, 1.374, 23.081], [8.725, 2.743, 24.554], [3.563, 6.875, 18.841], [8.703, 6.612, 17.261], [8.72, 5.184, 24.608], [6.972, 5.51, 22.792], [10.461, 6.828, 19.005], [6.977, 8.039, 22.594], [1.723, 7.992, 24.548], [6.976, 0.262, 22.791], [1.725, 10.433, 24.607], [3.45, 8.158, 20.479], [10.473, 4.038, 24.183], [8.999, 8.072, 15.16], [5.132, 6.844, 20.917], [8.768, 6.878, 20.928], [8.726, 1.375, 23.082], [10.471, 5.51, 22.794], [7.149, 4.366, 15.986], [3.783, 7.363, 16.203], [10.112, 4.156, 18.642], [9.359, 6.527, 10.864], [1.77, 6.89, 20.923], [3.658, 4.21, 18.618], [9.731, 4.167, 15.556], [5.246, 0.261, 18.908], [1.669, 5.442, 18.643], [2.148, 1.143, 16.417], [1.635, 3.708, 17.106], [10.448, 2.55, 16.648], [5.16, 4.378, 13.438], [3.287, 1.675, 18.894], [0.192, 1.914, 14.531], [5.31, 9.331, 13.153], [5.23, 0.206, 16.901], [7.225, 6.765, 15.648], [10.183, 8.258, 16.879], [3.335, 9.534, 18.837], [8.44, 4.921, 11.923], [3.346, 2.654, 12.68], [5.208, 6.016, 16.977], [9.482, 9.48, 13.583]]}, "structure_after_r2SCAN": {"cell_angstrom": [10.5, 10.5, 30.0], "elements": "O O O O O O Si O O O O O Si Si O O Si O O Si O O Si Si O O O Si O Si Si O O O O O Si O O O Si O O Si Si Si O Si Si Si Si Si O O Si Si O O O O O Si O O Si O O O O O O O Hf O Hf Hf O Hf Hf Hf O Hf O O O O O O O Hf Hf O Hf Hf O O O O Hf O O O Hf O O O O Hf O O O O O Hf O O O Hf Hf Hf O Hf O O O Hf Hf O O O O O O O O O O Hf Hf O O O Hf O O Pa O O O O O Pa Dy O O Pa O O O O O Dy Pa O Dy O O Dy", "tags": "110111010000111101000011111101010110011010100010111110011111100110000001211121212222122121212111212211212112111221112111122221221122122221211122111111111111111111111111", "positions_angstrom": [[6.765, 4.015, 11.085], [1.184, 1.417, 11.97], [5.738, 10.232, 6.504], [7.233, 9.348, 18.739], [5.871, 8.288, 15.683], [2.732, 0.314, 13.695], [6.43, 6.566, 7.732], [3.613, 3.444, 15.158], [1.25, 0.537, 7.617], [0.655, 1.933, 5.497], [3.642, 8.702, 6.942], [6.142, 5.999, 9.254], [4.902, 5.872, 13.05], [5.11, 6.826, 10.238], [10.057, 1.353, 9.313], [3.524, 9.351, 15.499], [0.728, 7.141, 8.133], [3.497, 0.454, 11.087], [9.621, 7.134, 5.587], [8.644, 1.46, 8.472], [10.139, 5.967, 7.891], [3.02, 0.403, 5.824], [7.202, 3.205, 17.121], [7.698, 1.423, 13.096], [7.987, 8.667, 12.453], [6.75, 1.492, 11.794], [6.292, 6.771, 13.12], [4.44, 3.006, 13.853], [0.461, 9.756, 5.392], [6.455, 8.285, 12.371], [0.999, 1.764, 8.654], [4.43, 6.02, 11.486], [2.16, 6.698, 7.481], [1.018, 7.507, 9.692], [7.327, 4.089, 18.51], [4.944, 6.432, 7.018], [1.363, 0.512, 6.001], [7.664, 2.358, 9.378], [7.517, 0.263, 14.223], [7.773, 0.113, 8.245], [3.781, 1.273, 9.699], [8.379, 9.39, 6.075], [9.211, 1.058, 12.512], [7.14, 9.61, 7.132], [4.124, 10.233, 6.882], [3.674, 7.267, 7.653], [7.925, 2.876, 13.797], [10.28, 2.947, 6.482], [0.07, 7.573, 10.971], [8.489, 4.076, 14.721], [2.737, 1.179, 12.329], [6.526, 2.553, 10.536], [8.391, 5.444, 13.908], [0.056, 8.493, 7.538], [9.87, 8.713, 6.085], [2.271, 10.344, 15.172], [2.35, 2.046, 9.478], [0.404, 8.556, 12.114], [8.517, 2.262, 16.873], [1.908, 6.942, 16.67], [10.151, 3.567, 12.364], [9.252, 5.818, 6.534], [8.962, 2.128, 7.02], [5.957, 8.053, 10.844], [10.493, 2.091, 12.834], [9.746, 4.379, 5.891], [3.961, 7.389, 9.248], [6.796, 8.162, 7.796], [7.65, 5.815, 6.94], [4.055, 0.388, 8.375], [0.745, 3.134, 7.797], [5.049, 2.25, 9.911], [5.462, 6.425, 22.946], [7.337, 1.395, 18.96], [3.692, 2.65, 16.933], [8.964, 5.531, 19.038], [5.461, 2.541, 24.42], [7.229, 8.066, 20.368], [3.712, 3.837, 24.05], [8.944, 0.067, 18.952], [1.962, 2.542, 24.422], [7.213, 9.088, 24.047], [10.712, 0.058, 22.661], [7.212, 2.588, 22.465], [7.156, 6.584, 19.039], [5.464, 7.793, 24.418], [5.462, 10.234, 24.472], [5.519, 3.982, 20.44], [3.71, 2.586, 22.465], [1.983, 0.096, 19.272], [3.712, 9.088, 24.047], [1.94, 1.43, 20.817], [7.21, 3.837, 24.05], [10.631, 2.835, 20.3], [5.441, 9.164, 20.512], [1.997, 9.257, 20.762], [3.712, 0.06, 22.658], [3.947, 6.464, 14.22], [8.96, 6.424, 22.948], [10.715, 7.838, 22.461], [5.398, 1.468, 20.757], [9.054, 1.437, 20.779], [10.712, 9.085, 24.049], [1.911, 3.896, 20.309], [3.713, 5.31, 22.661], [0.553, 9.244, 18.698], [9.058, 9.186, 20.42], [1.962, 6.424, 22.945], [0.271, 1.374, 18.721], [8.901, 4.009, 20.58], [5.258, 1.668, 14.27], [8.962, 7.792, 24.419], [8.962, 10.234, 24.477], [7.247, 2.824, 20.402], [0.891, 9.501, 15.217], [9.284, 9.886, 17.085], [10.713, 2.585, 22.468], [5.599, 10.239, 14.821], [0.321, 8.001, 20.404], [3.699, 2.893, 20.349], [5.706, 2.667, 17.128], [5.463, 1.174, 22.947], [3.713, 7.837, 22.463], [1.962, 4.983, 24.473], [5.462, 4.984, 24.474], [5.425, 5.489, 18.988], [1.962, 1.174, 22.949], [8.963, 2.543, 24.422], [3.798, 6.736, 18.697], [8.896, 6.484, 17.132], [8.958, 4.983, 24.476], [7.21, 5.31, 22.66], [10.666, 6.707, 18.846], [7.216, 7.838, 22.462], [1.962, 7.792, 24.416], [7.214, 0.062, 22.66], [1.963, 10.233, 24.475], [3.675, 7.992, 20.351], [10.711, 3.838, 24.052], [9.134, 7.991, 15.084], [5.349, 6.654, 20.786], [9.01, 6.697, 20.801], [8.964, 1.175, 22.951], [10.71, 5.31, 22.662], [7.363, 4.302, 15.897], [3.99, 7.324, 16.219], [10.332, 4.015, 18.517], [9.41, 6.555, 10.88], [1.999, 6.699, 20.758], [3.884, 4.072, 18.516], [9.933, 4.04, 15.44], [5.478, 0.129, 18.844], [1.898, 5.311, 18.577], [2.272, 1.03, 16.331], [1.846, 3.562, 17.061], [10.667, 2.458, 16.568], [5.273, 4.33, 13.396], [3.526, 1.518, 18.786], [0.241, 1.76, 14.434], [5.429, 9.274, 13.115], [5.329, 0.186, 16.835], [7.368, 6.671, 15.538], [10.361, 8.09, 16.763], [3.562, 9.385, 18.726], [8.531, 4.866, 11.824], [3.45, 2.604, 12.624], [5.456, 5.957, 16.88], [9.569, 9.504, 13.583]]}, "notes_on_the_results": {"known_limit": "Where our DFT code holds a lanthanide's 4f shell in the core, it uses pslibrary's PAW files with an added f projector. That projector was set by agreement with VASP, so a repeat in VASP isn't wholly independent. "}, "run_times": ["melt and quench of 2 cells with the learned potential PET-MAD, 64 runs (168 atoms): 2,068 to 5,717 s each on 4 vCPUs (AMD EPYC, Intel Xeon).", "r²SCAN relaxation in our DFT code, 128 runs (168 atoms): 324 to 1,745 s each on 16 vCPUs (AMD EPYC, Intel Xeon).", "HSE06 single point in our DFT code, 4 runs (168 atoms): 558 to 1,203 s each on 16 vCPUs (AMD EPYC, Intel Xeon)."]}